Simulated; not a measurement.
{"material": "amorphous SiO₂/largely crystalline HfO₂ with an oxide layer of 75% Mo and 25% Dy", "family": "dipole layers between amorphous silica and largely crystalline hafnia", "design": {"dopant": "Mo", "codopant": "Dy", "share": 25}, "added_cations_1e14_per_cm2": {"Dy": 1.81, "Mo": 5.44}, "method": "Learned potentials made this structure. NEP89 quenched the two films, and PET-MAD relaxed them, and then, with every mass set to 25 u, melted the middle of the stack at 5000 K, held it at 3200 K for 4.5 ps, cooled it to 1400 K in 9 ps and then to 100 K, and relaxed it. r²SCAN in our DFT code at 500 eV (PAW, Γ point, dipole correction) then relaxed it for up to 12 steps, towards 0.12 eV/Å. Atoms tagged 0 stayed where the potentials put them, and those tagged 2 moved as one body. The undoped stacks' and crystalline oxides' values were calculated beforehand in our DFT code, with the same PAW files. A threshold shift is the vacuum step of a blank, which is the same stack with a layer of HfO₂, less this stack's. The learned potential is poor for open 4f shells, so it melted Y in place of Dy, and only the DFT relaxation tells the two apart. There Dy is trivalent, with its 4f electrons held in the core, so their levels are left out of the gap.", "check_against_measurements": "This method missed its check: for six elements, differences between mean shifts were 0.32 V off, where 0.25 was allowed and predicting no change gives 0.44. That supports a large change's direction, and not its size. The other quantities are unchecked. Measured with Dy alone, in other stacks: about −0.25 V from a 1 nm cap, of which an unknown share reached the interface (Van Elshocht et al., Journal of Vacuum Science and Technology B 27, 209, 2009). No measured shift was compared for Mo.", "limits": "There is no silicon channel, gate metal or fixed charge, and the layer was put at the interface by hand. The potentials have no explicit long-range electrostatics. PET-MAD's energies favour large dipoles more than r²SCAN's do, so it probably exaggerates differences between layers. The slab's free faces can set its gap. The melt's height is fixed by an assumed volume for each oxide, which the added thickness mostly repeats.", "note": "This is one small glass. Its step scatters from glass to glass by 0.6 to 1.2 V, depending on the layer, so only the mean of many is a prediction. A state's shares are as our DFT code divides it among the atoms, and another division would give other shares.", "caution": "Some of these results are doubtful; see the notes after them.", "zero_of_the_shifts": "The blank only adds HfO₂ to HfO₂, which should shift nothing, yet its vacuum step lies 0.26 ± 0.05 V from that of the stack with no layer, for an unknown cause. So the zero of these shifts is unsure by about that much, and those from the blank were mostly more negative than the measured ones. This layer's mean shift is negative from the blank and positive from the stack with no layer, so the calculation doesn't show which way it moves a threshold.", "threshold_shift_of_all_cells_V": {"mean": -0.153, "standard_error": 0.077, "cells": 123, "mean_from_the_stack_with_no_layer": 0.105}, "r2SCAN": {"vacuum_step_hafnia_less_silica_eV": -1.111, "slab_gap_eV": 1.981, "highest_filled_state_shares": {"O": 0.96, "Si": 0.0, "Hf": 0.03, "Mo": 0.01, "Dy": 0.01}, "lowest_empty_state_shares": {"O": 0.36, "Si": 0.03, "Hf": 0.0, "Mo": 0.6, "Dy": 0.0}, "threshold_shift_V": -0.389, "largest_force_left_eV_per_angstrom": 0.08, "dopants": {"Dy": {"effective_coordination_number": 5.76, "oxygen_bond_angstrom": 2.292, "share_of_its_oxygens_on_Si": 0.17, "share_of_its_oxygens_on_Hf": 0.67}, "Mo": {"effective_coordination_number": 4.17, "oxygen_bond_angstrom": 1.804, "share_of_its_oxygens_on_Si": 0.32, "share_of_its_oxygens_on_Hf": 0.39}}, "Si_O_Si_bridges": 42, "oxygens_on_one_Si": 12, "O_O_bonds": 0}, "structure_from_the_learned_potentials": {"cell_angstrom": [10.5, 10.5, 30.0], "elements": "O Si O O O O Si O O O Si O O O Si O O Si O Si O Si O O O Si O Si Si O Si Si O O O O Si O O O O O Si O O O O O Si Si Si Si O O O O O O O O Si O O Si Si Si O O Si O Si O O Hf O Hf Hf Hf Hf O Hf O Hf Hf O O Hf O Hf O Hf O Hf O O Hf O O O Hf O Hf O O O O O O O O O O Hf O O O O O O O O O O O Hf Hf Hf O Hf O O Hf O O O O Hf O Hf O Hf O O O O Mo O O O O O O Dy Dy Mo O O Mo O O O O O O Mo O O Mo O Mo O O O", "tags": "01010000100110100100010101110100001000111101111011010101101111101001001111221122122112121211222211111221222112212122211112221221111212111222212111111111111111111111111111111", "positions_angstrom": [[2.121, 7.28, 5.048], [7.005, 8.257, 9.66], [10.264, 1.556, 7.783], [2.471, 1.835, 14.399], [2.691, 8.242, 7.538], [8.355, 8.876, 6.603], [4.831, 10.38, 5.932], [0.05, 10.174, 5.822], [6.748, 0.409, 12.631], [6.27, 8.581, 8.171], [0.687, 0.964, 6.56], [2.027, 7.497, 12.224], [1.442, 2.614, 9.717], [10.127, 7.461, 5.419], [0.546, 7.714, 12.88], [0.096, 8.623, 7.835], [5.405, 4.219, 6.198], [4.996, 5.992, 9.928], [1.073, 3.748, 7.388], [0.381, 2.865, 8.542], [3.674, 9.359, 5.354], [8.998, 3.304, 10.767], [3.021, 3.514, 5.525], [8.26, 7.198, 9.933], [0.8, 4.905, 5.064], [2.695, 3.306, 15.126], [5.506, 8.662, 13.064], [5.38, 10.281, 13.319], [0.868, 6.426, 5.632], [5.195, 4.683, 10.878], [1.425, 3.586, 5.813], [3.498, 0.993, 8.155], [4.831, 1.484, 5.458], [4.603, 10.494, 7.524], [5.585, 0.594, 10.306], [6.742, 6.724, 6.441], [9.913, 8.779, 6.373], [4.023, 2.496, 7.757], [3.202, 0.794, 9.716], [10.345, 3.13, 11.704], [7.561, 9.635, 10.381], [8.394, 4.772, 11.184], [6.857, 8.356, 6.685], [5.809, 7.346, 10.336], [9.962, 6.885, 11.996], [9.55, 3.5, 9.248], [7.44, 6.861, 12.458], [1.055, 6.288, 7.251], [2.647, 7.665, 10.736], [8.54, 6.403, 11.356], [1.317, 7.613, 8.141], [6.082, 7.188, 13.248], [0.813, 2.128, 5.41], [7.326, 6.661, 17.675], [2.126, 0.716, 7.302], [4.103, 0.241, 12.365], [3.457, 6.351, 10.267], [6.137, 9.443, 5.689], [7.999, 1.948, 10.846], [1.372, 7.607, 9.739], [4.125, 10.495, 10.767], [1.509, 1.198, 12.014], [1.341, 3.784, 15.781], [5.452, 5.758, 6.811], [7.051, 0.58, 11.036], [3.242, 7.932, 6.02], [4.287, 6.706, 6.205], [3.604, 8.959, 10.585], [4.372, 2.923, 6.214], [5.309, 5.519, 8.418], [1.375, 2.67, 11.331], [4.967, 6.036, 13.047], [2.589, 9.582, 19.23], [3.424, 0.711, 16.004], [2.568, 3.348, 22.931], [4.319, 4.762, 23.417], [7.994, 5.823, 19.491], [9.574, 3.279, 20.83], [4.318, 10.009, 23.43], [6.073, 5.874, 23.136], [5.988, 8.06, 20.936], [9.567, 3.344, 22.935], [0.818, 4.759, 23.417], [2.489, 8.385, 20.842], [0.654, 5.967, 17.337], [2.568, 0.622, 23.134], [9.608, 8.546, 20.779], [4.317, 8.635, 24.902], [7.598, 0.386, 19.745], [7.815, 3.386, 24.889], [4.336, 0.173, 19.431], [8.676, 10.085, 15.724], [9.569, 2.093, 24.518], [2.568, 8.596, 22.947], [4.315, 3.39, 24.887], [0.82, 10.008, 23.43], [0.522, 8.771, 17.046], [7.9, 4.599, 21.268], [8.064, 2.024, 20.77], [0.781, 5.943, 19.554], [6.094, 9.415, 19.429], [7.82, 4.76, 23.42], [0.818, 6.194, 24.947], [7.842, 9.741, 21.367], [4.319, 0.951, 24.947], [6.066, 3.35, 22.933], [6.066, 8.597, 22.947], [0.596, 2.14, 20.249], [0.772, 7.267, 21.105], [0.819, 0.95, 24.948], [0.821, 3.388, 24.887], [7.219, 3.931, 18.84], [2.569, 7.341, 24.526], [2.954, 1.539, 19.964], [7.824, 6.194, 24.95], [9.568, 0.617, 23.139], [6.071, 0.622, 23.136], [2.492, 6.971, 19.242], [0.792, 4.542, 21.292], [10.416, 1.093, 14.556], [0.851, 9.808, 21.212], [9.57, 5.872, 23.132], [9.567, 8.593, 22.945], [4.319, 6.195, 24.946], [6.15, 3.524, 20.569], [7.817, 10.007, 23.432], [6.069, 2.098, 24.517], [9.743, 4.5, 19.148], [2.466, 3.254, 20.784], [5.757, 1.628, 19.915], [4.73, 0.697, 17.544], [2.57, 2.098, 24.516], [4.297, 9.654, 21.308], [2.567, 5.874, 23.131], [2.386, 4.563, 19.276], [8.407, 2.6, 15.738], [1.042, 0.495, 19.069], [7.819, 0.948, 24.952], [9.57, 7.34, 24.526], [0.819, 8.635, 24.902], [6.07, 7.343, 24.528], [4.267, 4.256, 21.311], [7.814, 8.634, 24.903], [9.609, 7.12, 19.249], [4.157, 7.112, 20.905], [7.162, 5.954, 16.073], [5.055, 0.181, 14.813], [2.655, 3.603, 11.753], [4.747, 3.969, 18.955], [0.52, 7.237, 14.438], [2.807, 7.547, 16.212], [7.408, 1.063, 17.762], [5.759, 2.742, 17.45], [10.128, 3.932, 16.876], [4.105, 5.76, 19.308], [9.508, 10.117, 19.354], [5.979, 6.025, 19.988], [1.128, 7.392, 16.242], [8.773, 5.4, 15.698], [7.865, 7.297, 20.954], [4.544, 6.354, 17.811], [10.14, 1.645, 17.627], [6.543, 7.137, 14.846], [3.875, 2.778, 16.142], [1.162, 0.361, 13.675], [3.253, 4.463, 14.126], [2.173, 9.904, 14.769], [4.248, 4.336, 12.519], [6.158, 4.546, 16.078], [8.775, 1.071, 16.542], [1.988, 0.775, 17.362], [5.228, 3.083, 12.989], [0.317, 9.353, 12.897]]}, "structure_after_r2SCAN": {"cell_angstrom": [10.5, 10.5, 30.0], "elements": "O Si O O O O Si O O O Si O O O Si O O Si O Si O Si O O O Si O Si Si O Si Si O O O O Si O O O O O Si O O O O O Si Si Si Si O O O O O O O O Si O O Si Si Si O O Si O Si O O Hf O Hf Hf Hf Hf O Hf O Hf Hf O O Hf O Hf O Hf O Hf O O Hf O O O Hf O Hf O O O O O O O O O O Hf O O O O O O O O O O O Hf Hf Hf O Hf O O Hf O O O O Hf O Hf O Hf O O O O Mo O O O O O O Dy Dy Mo O O Mo O O O O O O Mo O O Mo O Mo O O O", "tags": "01010000100110100100010101110100001000111101111011010101101111101001001111221122122112121211222211111221222112212122211112221221111212111222212111111111111111111111111111111", "positions_angstrom": [[2.121, 7.28, 5.048], [7.004, 8.175, 9.644], [10.264, 1.556, 7.783], [2.532, 1.607, 14.297], [2.691, 8.242, 7.538], [8.355, 8.876, 6.603], [4.831, 10.38, 5.932], [0.05, 10.174, 5.822], [6.812, 0.269, 12.588], [6.27, 8.581, 8.171], [0.687, 0.964, 6.56], [2.01, 7.363, 12.213], [1.447, 2.566, 9.698], [10.127, 7.461, 5.419], [0.52, 7.566, 12.854], [0.096, 8.623, 7.835], [5.405, 4.219, 6.198], [4.971, 5.954, 9.928], [1.073, 3.748, 7.388], [0.381, 2.865, 8.542], [3.674, 9.359, 5.354], [9.003, 3.21, 10.762], [3.021, 3.514, 5.525], [8.219, 7.065, 9.895], [0.8, 4.905, 5.064], [2.754, 3.045, 15.088], [5.541, 8.524, 13.091], [5.452, 10.149, 13.283], [0.868, 6.426, 5.632], [5.162, 4.626, 10.852], [1.425, 3.586, 5.813], [3.498, 0.993, 8.155], [4.831, 1.484, 5.458], [4.603, 10.494, 7.524], [5.627, 0.46, 10.276], [6.742, 6.724, 6.441], [9.913, 8.779, 6.373], [4.023, 2.496, 7.757], [3.248, 0.774, 9.722], [10.349, 3.02, 11.694], [7.621, 9.528, 10.352], [8.365, 4.652, 11.195], [6.857, 8.356, 6.685], [5.781, 7.312, 10.33], [9.944, 6.751, 11.948], [9.558, 3.486, 9.256], [7.413, 6.735, 12.42], [1.055, 6.288, 7.251], [2.618, 7.598, 10.73], [8.513, 6.283, 11.326], [1.317, 7.613, 8.141], [6.083, 7.036, 13.267], [0.813, 2.128, 5.41], [7.387, 6.18, 17.58], [2.126, 0.716, 7.302], [4.172, 0.128, 12.346], [3.427, 6.303, 10.223], [6.137, 9.443, 5.689], [8.025, 1.842, 10.803], [1.345, 7.58, 9.735], [4.151, 10.412, 10.745], [1.494, 1.055, 11.946], [1.355, 3.453, 15.693], [5.452, 5.758, 6.811], [7.097, 0.466, 10.998], [3.242, 7.932, 6.02], [4.287, 6.706, 6.205], [3.551, 8.906, 10.575], [4.372, 2.923, 6.214], [5.309, 5.519, 8.418], [1.376, 2.554, 11.314], [4.937, 5.916, 13.041], [2.65, 9.055, 19.072], [3.449, 0.426, 15.913], [2.621, 2.775, 22.781], [4.371, 4.189, 23.266], [8.046, 5.291, 19.365], [9.633, 2.734, 20.67], [4.371, 9.436, 23.28], [6.126, 5.301, 22.986], [6.037, 7.523, 20.785], [9.62, 2.771, 22.785], [0.871, 4.186, 23.266], [2.556, 7.849, 20.685], [0.65, 5.57, 17.193], [2.621, 0.049, 22.984], [9.655, 7.997, 20.639], [4.37, 8.062, 24.752], [7.642, -0.168, 19.6], [7.867, 2.813, 24.739], [4.391, -0.343, 19.275], [8.789, 9.676, 15.476], [9.622, 1.52, 24.368], [2.62, 8.023, 22.796], [4.368, 2.817, 24.737], [0.872, 9.434, 23.28], [0.58, 8.418, 17.094], [7.96, 4.042, 21.112], [8.148, 1.466, 20.606], [0.85, 5.412, 19.421], [6.126, 8.868, 19.267], [7.873, 4.187, 23.27], [0.871, 5.621, 24.797], [7.865, 9.177, 21.213], [4.372, 0.378, 24.797], [6.118, 2.776, 22.782], [6.119, 8.024, 22.797], [0.656, 1.61, 20.064], [0.835, 6.726, 20.964], [0.872, 0.376, 24.798], [0.874, 2.815, 24.737], [7.303, 3.382, 18.684], [2.622, 6.768, 24.376], [3.03, 0.976, 19.921], [7.877, 5.62, 24.8], [9.621, 0.044, 22.989], [6.123, 0.049, 22.986], [2.552, 6.44, 19.088], [0.842, 3.994, 21.141], [10.458, 0.934, 14.51], [0.906, 9.258, 21.06], [9.622, 5.299, 22.982], [9.619, 8.02, 22.795], [4.371, 5.622, 24.796], [6.202, 2.961, 20.417], [7.87, 9.434, 23.282], [6.122, 1.524, 24.367], [9.807, 3.979, 18.982], [2.522, 2.709, 20.64], [5.833, 1.072, 19.802], [4.76, 0.305, 17.428], [2.622, 1.525, 24.366], [4.355, 9.087, 21.154], [2.62, 5.301, 22.981], [2.468, 4.037, 19.135], [8.274, 2.188, 15.713], [1.073, -0.064, 18.93], [7.872, 0.375, 24.802], [9.623, 6.767, 24.376], [0.872, 8.062, 24.752], [6.123, 6.77, 24.378], [4.322, 3.71, 21.155], [7.867, 8.061, 24.753], [9.66, 6.586, 19.13], [4.206, 6.543, 20.754], [7.195, 5.562, 15.947], [5.169, 0.07, 14.778], [2.652, 3.475, 11.764], [4.832, 3.426, 18.805], [0.482, 7.047, 14.397], [2.798, 7.192, 16.123], [7.432, 0.45, 17.607], [5.902, 2.292, 17.244], [10.087, 3.5, 16.724], [4.164, 5.215, 19.166], [9.548, 9.578, 19.228], [6.031, 5.488, 19.835], [1.122, 7.059, 16.197], [8.788, 4.975, 15.534], [7.914, 6.744, 20.829], [4.586, 5.817, 17.666], [10.137, 1.17, 17.448], [6.582, 6.872, 14.836], [3.888, 2.47, 16.119], [1.19, 0.191, 13.607], [3.344, 4.245, 14.156], [2.225, 9.679, 14.644], [4.266, 4.196, 12.502], [6.176, 4.168, 15.91], [8.773, 0.613, 16.388], [2.041, 0.382, 17.284], [5.29, 2.946, 12.879], [0.292, 9.199, 12.858]]}, "notes_on_the_results": {"known_limit": "Where our DFT code holds a lanthanide's 4f shell in the core, it uses pslibrary's PAW files with an added f projector. That projector was set by agreement with VASP, so a repeat in VASP isn't wholly independent. "}, "run_times": ["melt and quench of 2 cells with the learned potential PET-MAD, 64 runs (173 atoms): 3,286 to 8,444 s each on 4 vCPUs (AMD EPYC, Intel Xeon).", "r²SCAN relaxation in our DFT code, 126 runs (173 atoms): 131 to 970 s each on 16 vCPUs (AMD EPYC, Intel Xeon).", "HSE06 single point in our DFT code, 4 runs (173 atoms): 811 to 1,374 s each on 16 vCPUs (AMD EPYC, Intel Xeon)."]}